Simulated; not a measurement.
{"formula": "C16H14K2N6O5", "space_group": "C2", "property": "orbital make-up of the electronic states", "method": {"name": "r²SCAN+rVV10, with Löwdin's projections of the states", "program": "our DFT code", "known_error": "In our tests on 61 crystals, our DFT code and VASP agreed within 0.05 eV on a centre and 1 point on a share nine times in ten, but another choice of orbitals often changes a share by 10 to 60% of itself, and typically moves a centre by 0.1 eV, or by 0.3 for an early metal's d and 0.7 for a metal's p."}, "notes": ["Our DFT code projects the states on free atoms' orbitals, made orthogonal by Löwdin's method, and our own script averages over energy, so counts and shares are approximate.", "A shell's centre is the mean energy of the middle 80% of its filled states, over all its element's atoms, and its marks are the means around their 10% and 90% points. Its count includes its share of the bonds, so a formally empty shell has one too.", "What a shell has below the lowest energy that is counted, as in the 2s bands of N, O and F, is left out, so its count can be short.", "Energies are from the valence-band top, and states are counted down to −12 eV, or −17 for K 3p. A shell may have gaps between its marks, so its centre is a mean and needn't be a level. Weight in a distant band can pull a mark far out, and the centre too.", "The shares of the highest filled and the lowest empty state are means over any states that are degenerate with them. Those within 0.3 eV can differ, since a flatter band nearby can outweigh that state.", "The rest of the states lies in shells that aren't named, such as most elements' outer s, or in no orbital, as between the atoms. Most metals' empty p shells aren't projected on, so their neighbours' counts and shares take in part of that weight.", "The remaining notes are on the crystal's structure and ground state.", "The gap in r²SCAN+rVV10 is typically 20 to 30% too narrow, by our tests."], "values": {"filled_shells": {"K 3p": {"electrons_per_atom": 6.0, "centre_eV": -11.2, "lower_mark_eV": -11.3, "upper_mark_eV": -11.1}, "C 2p": {"electrons_per_atom": 2.7, "centre_eV": -4.97, "lower_mark_eV": -9.5, "upper_mark_eV": -0.9}, "O 2p": {"electrons_per_atom": 4.8, "centre_eV": -2.72, "lower_mark_eV": -6.6, "upper_mark_eV": -0.4}, "N 2p": {"electrons_per_atom": 3.1, "centre_eV": -4.31, "lower_mark_eV": -9.7, "upper_mark_eV": -0.8}, "H 1s": {"electrons_per_atom": 0.6, "centre_eV": -5.74, "lower_mark_eV": -9.3, "upper_mark_eV": -3.3}}, "shares_within_0.3_eV_of_the_valence_band_top_percent": {"C 2p": 38, "O 2p": 32, "N 2p": 26, "H 1s": 1, "the rest": 3}, "shares_within_0.3_eV_of_the_conduction_band_bottom_percent": {"C 2p": 55, "N 2p": 40, "H 1s": 1, "the rest": 5}, "shares_of_the_highest_filled_state_percent": {"C 2p": 43, "N 2p": 32, "O 2p": 22, "H 1s": 1, "the rest": 2}, "shares_of_the_lowest_empty_state_percent": {"C 2p": 56, "N 2p": 37, "H 1s": 1, "the rest": 6}}, "structure": {"cell": {"a": 11.877, "b": 4.532, "c": 17.212, "beta": 106.69}, "sites": [["K", "4c", 0.1185, -0.0122, 0.9302], ["C", "4c", 0.0072, 0.7116, 0.3872], ["C", "4c", 0.0297, 0.8861, 0.3263], ["C", "4c", 0.0978, 0.5344, 0.4312], ["C", "4c", 0.1403, 0.8798, 0.312], ["C", "4c", 0.1925, 0.9543, 0.1283], ["C", "4c", 0.212, 0.1414, 0.2056], ["C", "4c", 0.2085, 0.5306, 0.4161], ["C", "4c", 0.2326, 0.7027, 0.3564], ["O", "2a", 0, 0.3696, 0], ["O", "4c", 0.1082, 0.7758, 0.1118], ["O", "4c", 0.2365, 0.5003, 0.9119], ["N", "4c", 0.021, 0.1909, 0.228], ["N", "4c", 0.0404, 0.0805, 0.7274], ["N", "4c", 0.1301, 0.0757, 0.2508], ["H", "4c", 0.0485, 0.5034, 0.0409], ["H", "4c", 0.0779, 0.7132, 0.6014], ["H", "4c", 0.0848, 0.3916, 0.4784], ["H", "4c", 0.2024, 0.374, 0.1886], ["H", "4c", 0.1835, 0.1964, 0.6567], ["H", "4c", 0.1987, 0.6042, 0.7557], ["H", "4c", 0.2239, 0.8877, 0.547]], "relaxed_in": "r²SCAN+rVV10", "starting_structure": "a measured one from the Crystallography Open Database"}, "ground_state": {"method": "r²SCAN+rVV10", "program": "our DFT code", "energy_above_hull_meV_per_atom": 212, "magnetic_order": "none"}, "notes_on_the_results": {"notes": ["The highest energy at which K 3p holds most of the states is −11.09 eV, and the next band begins 0.45 eV above that.", "The remaining notes are on the crystal's structure and ground state.", "Its volume ends 7% smaller than in the measured structure from which it began. The calculation leaves out thermal and zero-point expansion."]}, "run_times": {"this_property": ["Our DFT code, r²SCAN+rVV10 single point with density of states (43 atoms, 6×6×6 k-mesh, 13×13×13 k-mesh for the density of states): 9.6 min on 16 vCPUs (AMD EPYC)."]}}